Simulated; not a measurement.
{"formula": "Ni3Mn2Nb(PO4)6", "space_group": "P1", "property": "effective masses", "method": {"name": "r²SCAN+U without spin–orbit coupling or phonons, as the bare bands' conductivity masses, averaged over each edge's carriers at 300 K", "program": "The DFT code and BoltzTraP2 26.3.1"}, "notes": ["A carrier's mass is the harmonic mean over directions.", "The distance to the next band is the least at one k-point, among the states within 0.1 eV of the edge.", "A density-of-states mass is that of one band with both spins which would hold as many carriers.", "The moments are held in their order, which a real crystal may have lost at 300 K. Another order, even of nearly the same energy, can halve or double a heavy mass.", "These masses can depend strongly on the U, and with the same U two codes differed by a quarter in one of our tests. Real carriers in such a crystal may hop as small polarons, which are left out.", "Coordinates of k are in the reciprocal axes of the conventional cell.", "The remaining notes are on the crystal's structure and ground state.", "In our tests on oxides, the gap in r²SCAN with a U missed measured ones by 0.5 eV on average, and was about as often too wide as too narrow.", "r²SCAN+U can choose the wrong magnetic order, or give one to a crystal that really has none.", "With a U, an order of the d orbitals can distort a crystal far more than it really does."], "caution": "Some of these results are doubtful; see the notes after them.", "structure": {"cell": {"a": 8.283, "b": 8.288, "c": 8.584, "alpha": 118.1, "beta": 92.6, "gamma": 117.57}, "sites": [["Ni", "1a", 0, 0, 0], ["Ni", "1a", 0.216, 0.5783, 0.799], ["Ni", "1a", 0.4952, 0.0025, 0.4986], ["Mn", "1a", 0.3587, 0.2946, 0.6588], ["Mn", "1a", 0.8505, 0.2733, 0.1352], ["Nb", "1a", 0.7144, 0.5877, 0.3034], ["P", "1a", 0.1184, 0.8194, 0.623], ["P", "1a", 0.2914, 0.5034, 0.1098], ["P", "1a", 0.4111, 0.0736, 0.1851], ["P", "1a", 0.5992, 0.7809, 0.6933], ["P", "1a", 0.8137, 0.4978, 0.8988], ["P", "1a", 0.9017, 0.1007, 0.4042], ["O", "1a", 0.0467, 0.9363, 0.7635], ["O", "1a", 0.091, 0.3172, 0.0804], ["O", "1a", 0.1009, 0.2423, 0.5558], ["O", "1a", 0.181, 0.6954, 0.6596], ["O", "1a", 0.2587, 0.1121, 0.1432], ["O", "1a", 0.2734, 0.9976, 0.596], ["O", "1a", 0.3029, 0.4587, 0.9181], ["O", "1a", 0.3215, 0.7155, 0.257], ["O", "1a", 0.3936, 0.8706, 0.0377], ["O", "1a", 0.4214, 0.121, 0.3842], ["O", "1a", 0.4459, 0.5831, 0.6948], ["O", "1a", 0.4592, 0.4885, 0.1828], ["O", "1a", 0.5244, 0.8832, 0.6337], ["O", "1a", 0.6095, 0.3299, 0.7415], ["O", "1a", 0.6218, 0.2674, 0.2185], ["O", "1a", 0.6815, 0.6758, 0.5407], ["O", "1a", 0.7488, 0.1298, 0.4714], ["O", "1a", 0.753, 0.9575, 0.8873], ["O", "1a", 0.7882, 0.4471, 0.0604], ["O", "1a", 0.8362, 0.8574, 0.3246], ["O", "1a", 0.8561, 0.7226, 0.9802], ["O", "1a", 0.9221, 0.1403, 0.2449], ["O", "1a", 0.9599, 0.6437, 0.4197], ["O", "1a", 0.9634, 0.457, 0.8363]], "relaxed_in": "r²SCAN+U (U = 2.4 eV on Ni and 1.7 eV on Mn)", "starting_structure": "a calculated one from the Materials Project"}, "values": {"electron_mass_mₑ": 2.4, "electron_masses_by_direction_mₑ": {"at 7° from c": 1.6, "at 12° from a": 2.5, "at 14° from the normal to the ac plane": 4.5}, "electron_density_of_states_mass_mₑ": 2.1, "effective_density_of_conduction_states_at_300_K_per_cm3": 7.9e+19, "conduction_bottom_at": "near k = (0.38, −0.32, 0.4)", "distance_to_the_next_conduction_band_of_its_spin_eV": 0.19, "distance_to_the_conduction_bottom_of_the_other_spin_eV": 2.66, "hole_mass_mₑ": 3.7, "hole_masses_by_direction_mₑ": {"at 7° from [01−1]": 2.7, "at 8° from a": 3.6, "at 27° from the normal to the ab plane": 6.0}, "hole_density_of_states_mass_mₑ": 3.2, "effective_density_of_valence_states_at_300_K_per_cm3": 1.4e+20, "valence_top_at": "zone-boundary point k = (0.5, 0, −0.5)", "distance_to_the_next_valence_band_of_its_spin_eV": 0.04, "distance_to_the_valence_top_of_the_other_spin_eV": 0.1}, "ground_state": {"method": "r²SCAN+U", "program": "dft", "energy_above_hull_meV_per_atom": 117, "magnetic_order": "ferromagnetic"}, "notes_on_the_results": {"notes": ["HSE06 puts the conduction bottom at zone-boundary point k = (0.5, −0.5, 0.5), so the electrons' masses may differ from these.", "HSE06 puts the valence top in the other spin, so the holes' masses may differ from these.", "The gap of these bands, 0.11 eV, is well under HSE06's, 0.70, but HSE06 can overstate the gaps of such compounds, so either may be the nearer.", "The real crystal may be a metal, without these band edges.", "The remaining notes are on the crystal's structure and ground state.", "The crystal's relaxation began in space group R3 with 36 atoms in the primitive cell, and didn't keep that symmetry."], "on_the_method": {"known_error": "We have no test on magnets or on bands as narrow as its holes', whose masses depend strongly on the functional and the U, and whose real carriers often hop as small polarons."}}, "run_times": {"this_property": ["r²SCAN+U single point with band energies, 9 runs (36 atoms, 5×5×5 k-mesh, spin-polarised): from 1.7 min (bands at 1 k-point) to 5.4 min (bands at 269 k-points) on 16 vCPUs (AMD EPYC), summing to 33 min.", "BoltzTraP2, band interpolation and Boltzmann transport (36 atoms, 13 bands, 590 irreducible k-points): 8 s on 4 vCPUs (AMD EPYC).", "Together these used 8.8 vCPU-hours."]}}